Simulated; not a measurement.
{"formula": "Na2NiVF7", "space_group": "Imma", "property": "phonon spectrum", "method": {"name": "harmonic phonons by finite displacements in r²SCAN+U", "program": "Our DFT code for the forces and phonopy 4.13 for the interpolation, with our own scripts for the force constants and sums", "known_error": "In our tests of r²SCAN, 11 of 136 crystals with a measured structure had an imaginary mode, and in 7 crystals whose lowest mode was at 20i to 73i cm⁻¹, VASP's lay within 9 cm⁻¹ of it."}, "notes": ["The force constants are from frozen waves at 5 distinct wavevectors, on a superlattice that is at least 14 Å across.", "The LO–TO splitting is from Born charges and ε∞ found by perturbation theory in our DFT code with PBEsol+U, on the crystal as relaxed in PBEsol+U, with a U of 6.2 eV on Ni and 2.4 eV on V, so the longitudinal modes and the highest frequency are less sure than the rest.", "The optical frequencies at Γ are without the shift of the longitudinal modes.", "The zone's boundary is listed only where a wave doubles the cell.", "The forces are those of its calculated ferrimagnetic order at 0 K.", "The dispersion's lines are in the reciprocal axes of the conventional cell, and run from Γ up to the wave that doubles the primitive cell. A point with * is interpolated, which is least sure for the lowest branches, and can make a real mode imaginary. At ζ = 0 the longitudinal modes have their shift for that direction.", "A negative frequency is an imaginary one.", "Wavevectors q are in the reciprocal axes of the conventional cell. After ≡ comes the shortest equivalent one.", "The remaining notes are on the crystal's structure and ground state.", "In our tests on five chlorides and bromides, the gap in r²SCAN with a U was up to 1.5 eV too narrow. We have tested no fluoride, whose gap may be several eV too narrow.", "r²SCAN+U can choose the wrong magnetic order, or give one to a crystal that really has none."], "caution": "Some of these results are doubtful; see the notes after them.", "structure": {"cell": {"a": 7.221, "b": 10.253, "c": 7.434}, "sites": [["Na", "4a", 0, 0, 0], ["Na", "4c", 0.25, 0.25, 0.25], ["Ni", "4d", 0.25, 0.25, 0.75], ["V", "4b", 0, 0, 0.5], ["F", "4e", 0, 0.25, 0.8518], ["F", "8h", 0, 0.0913, 0.2691], ["F", "16j", 0.2014, 0.1167, 0.5608]], "relaxed_in": "r²SCAN+U (U = 2.4 eV on Ni and 1 eV on V)", "starting_structure": "a calculated one from the Materials Project"}, "values": {"has_imaginary_modes": true, "most_imaginary_frequency_cm-1": -54, "most_imaginary_at": "q = (0, 0, 1) ≡ (0, 1, 0)", "highest_frequency_cm-1": 634, "optical_frequencies_at_gamma_cm-1": [-13, -9, 34, 47, 93, 100, 102, 102, 107, 112, 117, 121, 129, 132, 134, 136, 146, 149, 163, 168, 175, 175, 177, 178, 183, 189, 196, 200, 207, 216, 222, 229, 229, 231, 239, 248, 255, 269, 271, 274, 299, 301, 315, 320, 362, 364, 392, 396, 400, 405, 423, 427, 428, 483, 486, 504, 523, 534, 544, 562, 564, 565, 586], "highest_longitudinal_frequency_at_gamma_cm-1": 629, "frequencies_at_zone_boundary_cm-1": {"q = (0, 0, 1) ≡ (0, 1, 0)": [-54, -20, -17, 60, 73, 84, 87, 94, 98, 99, 109, 109, 112, 113, 124, 128, 136, 139, 140, 140, 142, 147, 149, 161, 170, 179, 179, 181, 199, 200, 214, 223, 230, 236, 236, 241, 244, 258, 267, 269, 273, 276, 282, 298, 309, 309, 315, 331, 363, 374, 389, 399, 407, 425, 427, 438, 461, 467, 506, 511, 525, 530, 586, 586, 621, 626], "q = (1/2, 0, 1/2)": [-32, 15, 21, 36, 54, 68, 79, 82, 86, 93, 114, 118, 121, 121, 122, 134, 135, 137, 138, 138, 141, 159, 160, 162, 167, 174, 183, 188, 197, 197, 207, 215, 234, 236, 238, 244, 254, 254, 257, 258, 259, 286, 289, 303, 306, 306, 312, 325, 350, 367, 394, 407, 412, 417, 418, 455, 477, 483, 511, 511, 544, 544, 559, 574, 598, 634], "q = (0, 1/2, 1/2)": [-25, 16, 56, 63, 65, 67, 68, 74, 92, 97, 99, 104, 108, 109, 118, 128, 130, 136, 143, 150, 153, 162, 167, 173, 177, 180, 181, 182, 192, 206, 208, 215, 223, 231, 233, 235, 239, 246, 250, 264, 276, 278, 294, 300, 302, 306, 316, 331, 360, 387, 397, 399, 407, 408, 422, 431, 486, 499, 508, 512, 537, 557, 566, 591, 596, 603], "q = (1/2, 1/2, 0)": [-22, -22, 50, 50, 68, 68, 73, 73, 90, 90, 105, 105, 115, 115, 130, 130, 136, 136, 140, 140, 155, 155, 160, 160, 173, 173, 181, 181, 200, 200, 210, 210, 227, 227, 242, 242, 247, 247, 267, 267, 268, 268, 294, 294, 299, 299, 342, 342, 356, 356, 392, 392, 433, 433, 434, 434, 481, 481, 490, 490, 542, 542, 581, 581, 615, 615]}, "dispersion_cm-1": {"(ζ, 0, 0)": {"ζ = 0": [-13, -9, 0, 0, 0, 36, 47, 93, 100, 102, 102, 107, 112, 120, 121, 129, 132, 136, 145, 149, 153, 163, 168, 175, 175, 177, 178, 189, 196, 200, 201, 207, 216, 222, 229, 231, 239, 245, 255, 258, 269, 271, 274, 299, 301, 315, 320, 362, 364, 392, 396, 400, 405, 423, 428, 428, 483, 486, 523, 534, 543, 544, 562, 564, 586, 629], "ζ = 1/2*": [-39, 25, 28, 44, 46, 59, 75, 78, 97, 101, 102, 104, 112, 117, 118, 132, 135, 139, 147, 152, 156, 158, 158, 165, 169, 171, 171, 182, 191, 198, 205, 224, 226, 237, 237, 243, 247, 249, 252, 262, 273, 275, 290, 297, 300, 312, 326, 346, 349, 373, 379, 401, 414, 424, 441, 457, 475, 483, 499, 504, 514, 542, 573, 590, 604, 631], "ζ = 1": [-54, -20, -17, 60, 73, 84, 87, 94, 98, 99, 109, 109, 112, 113, 124, 128, 136, 139, 140, 140, 142, 147, 149, 161, 170, 179, 179, 181, 199, 200, 214, 223, 230, 236, 236, 241, 244, 258, 267, 269, 273, 276, 282, 298, 309, 309, 315, 331, 363, 374, 389, 399, 407, 425, 427, 438, 461, 467, 506, 511, 525, 530, 586, 586, 621, 626]}, "(0, ζ, 0)": {"ζ = 0": [-13, 0, 0, 0, 34, 47, 57, 93, 100, 102, 105, 107, 117, 121, 121, 129, 132, 134, 136, 146, 149, 163, 174, 175, 177, 178, 183, 189, 193, 196, 200, 207, 216, 222, 229, 231, 239, 242, 248, 263, 269, 271, 274, 299, 301, 315, 341, 362, 364, 392, 396, 400, 405, 423, 427, 428, 484, 486, 504, 534, 544, 562, 564, 565, 586, 616], "ζ = 1/2*": [-30, 14, 45, 53, 62, 71, 78, 82, 84, 102, 104, 113, 114, 118, 123, 126, 131, 134, 136, 144, 148, 152, 155, 163, 171, 179, 185, 190, 204, 204, 205, 214, 218, 230, 240, 240, 243, 244, 262, 269, 270, 270, 277, 291, 298, 312, 330, 350, 362, 391, 395, 403, 414, 418, 420, 423, 478, 494, 499, 509, 521, 554, 576, 587, 606, 618], "ζ = 1": [-54, -20, -17, 60, 73, 84, 87, 94, 98, 99, 109, 109, 112, 113, 124, 128, 136, 139, 140, 140, 142, 147, 149, 161, 170, 179, 179, 181, 199, 200, 214, 223, 230, 236, 236, 241, 244, 258, 267, 269, 273, 276, 282, 298, 309, 309, 315, 331, 363, 374, 389, 399, 407, 425, 427, 438, 461, 467, 506, 511, 525, 530, 586, 586, 621, 626]}, "(0, 0, ζ)": {"ζ = 0": [-9, 0, 0, 0, 27, 34, 47, 100, 102, 102, 107, 112, 117, 119, 121, 132, 134, 136, 140, 146, 149, 163, 168, 175, 175, 177, 181, 183, 194, 196, 200, 207, 216, 222, 229, 229, 234, 239, 248, 255, 270, 271, 274, 299, 301, 320, 325, 362, 366, 392, 396, 400, 418, 423, 427, 428, 483, 504, 518, 523, 544, 562, 564, 565, 586, 593], "ζ = 1/2*": [-33, 25, 46, 46, 50, 62, 67, 83, 99, 103, 109, 111, 113, 115, 120, 123, 133, 135, 139, 145, 147, 152, 165, 169, 170, 180, 181, 183, 201, 205, 217, 218, 219, 225, 233, 234, 251, 257, 258, 261, 263, 279, 282, 287, 302, 310, 314, 343, 353, 395, 399, 400, 402, 414, 421, 426, 487, 488, 514, 531, 533, 538, 576, 585, 597, 606], "ζ = 1": [-54, -20, -17, 60, 73, 84, 87, 94, 98, 99, 109, 109, 112, 113, 124, 128, 136, 139, 140, 140, 142, 147, 149, 161, 170, 179, 179, 181, 199, 200, 214, 223, 230, 236, 236, 241, 244, 258, 267, 269, 273, 276, 282, 298, 309, 309, 315, 331, 363, 374, 389, 399, 407, 425, 427, 438, 461, 467, 506, 511, 525, 530, 586, 586, 621, 626]}}, "density_of_states": {"bin_width_cm-1": 40, "percent_of_modes": [2, 7, 10, 13, 10, 10, 10, 7, 3, 4, 7, 1, 6, 3, 4, 2], "percent_imaginary": 1.7}, "mean_frequency_cm-1": null, "zero_point_energy_meV_per_atom": null, "vibrational_entropy_J_per_K_mol_atoms": null, "isochoric_heat_capacity_J_per_K_mol_atoms": null}, "ground_state": {"method": "r²SCAN+U", "program": "our DFT code", "energy_above_hull_meV_per_atom": 7, "magnetic_order": "ferrimagnetic"}, "notes_on_the_results": {"notes": ["There are imaginary modes at 5 of the 5 wavevectors that were calculated. The lowest calculated mode is 54i cm⁻¹ at the zone-boundary point q = (0, 0, 1) ≡ (0, 1, 0). It has 56% of its kinetic energy on Na and 42% on F, and moves the atoms mostly along b. Na moves furthest. So the crystal would distort at 0 K, unless zero-point motion prevents it. Heat can make such a structure stable, which harmonic phonons can't show.", "The sums over the modes don't count as values, since they need every mode to be real. With every imaginary mode, which is 1.7% of all, taken as a real one of the same size, the sums over the zone give a mean frequency of 258 cm⁻¹, a zero-point energy of 48.0 meV per atom, and at 298 K an entropy of 27.4 and a heat capacity of 21.3 J/(K·mol of atoms)."]}, "run_times": {"this_property": ["Our DFT code, r²SCAN+U single point, 93 runs (spin-polarised): from 25 s (22 atoms, 128 k-points) to 3.4 min (44 atoms, 64 k-points) on 16 vCPUs (AMD EPYC), summing to 3.4 h.", "Our DFT code, PBEsol+U single point, 5 runs (22 atoms, spin-polarised): from 9 s (3×3×3 k-mesh, light settings) to 31 s (5×5×5 k-mesh) on 4 vCPUs (AMD EPYC), summing to 96 s.", "Our DFT code, PBEsol+U search for the lowest filling of the orbitals, 2 runs (22 atoms, 2×2×2 k-mesh, spin-polarised, light settings): 10 to 84 s each on 4 vCPUs (AMD EPYC).", "Our DFT code, PBEsol+U relaxation (22 atoms, 45 k-points, spin-polarised, 5 steps): 15 s on 16 vCPUs (AMD EPYC).", "Our DFT code, PBEsol+U single point with band energies, 2 runs (22 atoms, 5×5×5 k-mesh, spin-polarised): 13 s (bands at 8 k-points) and 16 s (bands at 55 k-points) on 16 vCPUs (AMD EPYC).", "Our DFT code, PBEsol+U DFPT permittivity and Born charges with their ground state (22 atoms, 72 k-points, further k-points of its own for the field's response, spin-polarised): 2.3 min on 16 vCPUs (AMD EPYC).", "phonopy, phonon spectrum and thermal properties from given force constants (22 atoms): 21 s on 4 vCPUs (Intel Xeon).", "phonopy, phonon density of states from given force constants (22 atoms): 7 s on 4 vCPUs (Intel Xeon).", "phonopy, phonon dispersion from given force constants (22 atoms): 2 s on 4 vCPUs (Intel Xeon).", "Together these used 56 vCPU-hours."]}}